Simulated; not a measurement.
{"formula": "Y5Os4Ge10", "space_group": "P4/mbm", "property": "orbital make-up of the electronic states", "method": {"name": "r²SCAN, with Löwdin's projections of the states", "program": "our DFT code", "known_error": "In our tests on 61 crystals, our DFT code and VASP agreed within 0.05 eV on a centre and 1 point on a share nine times in ten, but another choice of orbitals often changes a share by 10 to 60% of itself, and typically moves a centre by 0.1 eV, or by 0.3 for an early metal's d and 0.7 for a metal's p."}, "notes": ["Our DFT code projects the states on free atoms' orbitals, made orthogonal by Löwdin's method, and our own script averages over energy, so counts and shares are approximate.", "A shell's centre is the mean energy of the middle 80% of its filled states, over all its element's atoms, and its marks are the means around their 10% and 90% points. Its count includes its share of the bonds, so a formally empty shell has one too.", "Energies are from the Fermi level, and states are counted down to −12 eV, or −17 for Y 4d, Ge 4s and Ge 4p. A shell may have gaps between its marks, so its centre is a mean and needn't be a level. Weight in a distant band can pull a mark far out, and the centre too.", "Densities of states are of both spins, and are converged to about 5%, except beside narrow peaks and in dips. Those at the Fermi level are averaged over about 0.1 eV, so beside a steep edge they take in its tail.", "The rest of the states lies in shells that aren't named, such as most elements' outer s, or in no orbital, as between the atoms. Most metals' empty p shells aren't projected on, so their neighbours' counts and shares take in part of that weight.", "The d shell of Y is wide enough to take in part of the neighbours' states, so its weight in the filled states and at the Fermi level can be too high.", "These states are calculated without spin–orbit coupling, which would split Os 5d."], "structure": {"cell": {"a": 13.039, "c": 4.313}, "sites": [["Y", "2a", 0, 0, 0], ["Y", "4h", 0.1171, 0.6171, 0.5], ["Y", "4h", 0.3269, 0.8269, 0.5], ["Os", "8i", 0.0191, 0.2463, 0], ["Ge", "4g", 0.4318, 0.9318, 0], ["Ge", "8i", 0.1639, 0.8004, 0], ["Ge", "8j", 0.0079, 0.1592, 0.5]], "relaxed_in": "r²SCAN", "starting_structure": "a calculated one from the Materials Project"}, "values": {"filled_shells": {"Y 4d": {"electrons_per_atom": 2.1, "centre_eV": -2.74, "lower_mark_eV": -8.5, "upper_mark_eV": -0.5}, "Os 5d": {"electrons_per_atom": 7.2, "centre_eV": -2.59, "lower_mark_eV": -5.1, "upper_mark_eV": -0.7}, "Ge 4s": {"electrons_per_atom": 1.4, "centre_eV": -8.9, "lower_mark_eV": -10.9, "upper_mark_eV": -4.4}, "Ge 4p": {"electrons_per_atom": 2.8, "centre_eV": -3.27, "lower_mark_eV": -6.8, "upper_mark_eV": -0.8}}, "states_at_the_fermi_level_per_eV_per_atom": 0.53, "mean_states_per_eV_per_atom_in_ranges_from_the_fermi_level": {"−1.5 to 0 eV": 0.61, "−0.3 to 0 eV": 0.51, "0 to 0.3 eV": 0.5, "0 to 1.5 eV": 0.33}, "shares_at_the_fermi_level_percent": {"Os 5d": 39, "Ge 4p": 31, "Y 4d": 21, "Ge 4s": 4, "the rest": 5}, "states_at_the_fermi_level_per_eV_per_atom_of_its_element": {"Y 4d": 0.42, "Os 5d": 0.97, "Ge 4s": 0.039, "Ge 4p": 0.32}}, "ground_state": {"method": "r²SCAN", "program": "our DFT code", "energy_above_hull_meV_per_atom": 7, "magnetic_order": "none"}, "notes_on_the_results": {"notes": ["Within 1.5 eV of the Fermi level the density of states, per eV and atom and averaged over about 0.1 eV, is highest (0.80) at −1.20 eV. Within 1.5 eV of the Fermi level it is lowest (0.17) at +1.30 eV."]}, "run_times": {"this_property": ["Our DFT code, r²SCAN single point with density of states (38 atoms, 72 k-points, 375-point k-mesh for the density of states): 7.4 min on 16 vCPUs (Intel Xeon)."]}}